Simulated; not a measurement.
{"formula": "RhPd5Pt4", "space_group": "C2/m", "property": "magnetic ground state among collinear orders", "method": {"name": "r²SCAN", "program": "dft", "known_error": "On metals with no moment on V to Ni or in an f shell in our tests, it told rightly whether a magnet has a net moment or is an antiferromagnet in 4 of 7, gave moments to 7 of 18 that have no magnetic order, and made weak magnets' moments several times too large. Its competing phases and elements may have used any of our builds. Put on one zero, their energies agreed within 0.13 meV per atom in nine of ten, but about one magnetic run in fifty ended in another state."}, "notes": ["The moments are spins alone, and a site's is that within a sphere whose radius is about 0.4 of its atom's shortest bond.", "A label such as Pd1 counts that element's sites, in the structure's order.", "The values with spin–orbit coupling rest on a further run, with no atom moved and the spins started along c. All the others leave it out.", "The magnetic orders were compared without spin–orbit coupling, which is strong on Rh, and can change which is lowest.", "r²SCAN can give a metal moments that are too large, or that the real one lacks, and can choose the wrong order."], "caution": "Some of these results are doubtful; see the notes after them.", "values": {"magnetic_order": "ferromagnetic", "kind_of_order_is_decided_in_this_method": true, "net_moment_μB_per_formula_unit": 4.51, "magnetisation_T": 0.35, "site_moments_μB": {"Rh": 1.21, "Pd1": 0.35, "Pd2": 0.35, "Pd3": 0.43, "Pt1": 0.38, "Pt2": 0.39}, "spin_polarisation_at_fermi_level_percent": -20, "with_spin_orbit": {"sizes_of_spin_moments_μB": {"Rh": 1.06, "Pd": 0.3, "Pt": 0.28}, "net_spin_moment_μB_per_formula_unit": 3.55}, "without_it_on_the_same_k_points": {"sizes_of_spin_moments_μB": {"Rh": 1.23, "Pd": 0.37, "Pt": 0.38}, "net_spin_moment_μB_per_formula_unit": 4.48}, "list_of_orders": [{"order": "parallel spins", "energy_meV_per_magnetic_atom": 0}, {"order": "spins opposed in none of the Rh–Rh pairs at 2.76 Å and 1/3 of the Pd3–Pd3 pairs at 4.83 Å (0.3 μB on Pd)", "energy_meV_per_magnetic_atom": 57}, {"order": "spins opposed in none of the Rh–Rh pairs at 2.76 Å and 2/3 of the Pd3–Pd3 pairs at 4.83 Å (0.3 μB on Pd)", "energy_meV_per_magnetic_atom": 58}]}, "structure": {"cell": {"a": 14.367, "b": 2.757, "c": 7.865, "beta": 105.55}, "sites": [["Rh", "2a", 0, 0, 0], ["Pd", "2c", 0, 0, 0.5], ["Pd", "4i", 0.1985, 0, 0.5991], ["Pd", "4i", 0.4017, 0, 0.1976], ["Pt", "4i", 0.2004, 0, 0.0995], ["Pt", "4i", 0.4002, 0, 0.704]], "relaxed_in": "r²SCAN", "starting_structure": "a calculated one from the Alexandria database"}, "ground_state": {"method": "r²SCAN", "program": "dft", "energy_above_hull_meV_per_atom": 10}, "notes_on_the_results": {"notes": ["By their coarse meshes of k-points, the list's energies can be several meV off.", "The polarisation is averaged over about 0.1 eV, and is negative since it favours the minority spin.", "This is the lowest state found from 15 collinear starts. The list's distances and energies, per Rh, are from rougher runs with fewer k-points, on the structure relaxed from parallel spins. With the two compared states relaxed and with the full k-points, the best other state lies 43 meV per Rh higher. Most of the moment lies outside the spheres of the atoms that count as magnetic, so these energies aren't couplings between those atoms' spins. The list leaves out further states, from +85 up."]}}